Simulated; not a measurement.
{"formula": "Pt8CuGa2", "space_group": "C2/m", "property": "electric field gradients and quadrupole couplings", "method": {"name": "r²SCAN", "program": "dft", "known_error": "These runs use's own PAW data, which differ from the ground state's."}, "notes": ["The gradients are for atoms at rest. Vzz is the tensor's principal value of largest size. A coupling is the size of eQVzz/h, for the isotope's tabulated quadrupole moment Q (Stone, IAEA, INDC(NDS)-0833, 2021). A site's number counts its element's sites in the structure's order.", "Spin–orbit coupling is left out, which can move the gradients at and beside Pt. In our tests it moved some heavy elements' by next to nothing, and Bi's in Bi₂Se₃ by over half."], "caution": "Some of these results are doubtful; see the notes after them.", "structure": {"cell": {"a": 13.899, "b": 3.981, "c": 6.19, "beta": 107.71}, "sites": [["Pt", "4i", 0.0971, 0, 0.4622], ["Pt", "4i", 0.1759, 0, 0.9307], ["Pt", "4i", 0.3519, 0, 0.784], ["Pt", "4i", 0.4559, 0, 0.2676], ["Cu", "2a", 0, 0, 0], ["Ga", "4i", 0.2799, 0, 0.3436]], "relaxed_in": "r²SCAN", "starting_structure": "a calculated one from the Alexandria database"}, "values": {"sites": {"Pt1": {"Vzz_1e21_V_per_m2": 7.48, "asymmetry": 0.23, "Vzz_axis": "at 53° to its shortest bond (to Ga)"}, "Pt2": {"Vzz_1e21_V_per_m2": -4.36, "asymmetry": 0.8, "Vzz_axis": "at 58° to its shortest bond (to Ga)"}, "Pt3": {"Vzz_1e21_V_per_m2": 8.8, "asymmetry": 0.92, "Vzz_axis": "at 40° to its shortest bond (to Ga)"}, "Pt4": {"Vzz_1e21_V_per_m2": 5.45, "asymmetry": 0.19, "Vzz_axis": "along c"}, "Cu": {"Vzz_1e21_V_per_m2": -0.9, "asymmetry": 0.02, "isotope": "63Cu", "quadrupole_coupling_size_MHz": 4.78, "highest_NQR_line_MHz": 2.39}, "Ga": {"Vzz_1e21_V_per_m2": -5.43, "asymmetry": 0.3, "isotope": "69Ga", "quadrupole_coupling_size_MHz": 22.4, "highest_NQR_line_MHz": 11.4}}}, "ground_state": {"method": "r²SCAN", "program": "dft", "energy_above_hull_meV_per_atom": 79, "magnetic_order": "none"}, "notes_on_the_results": {"notes": ["By Löwdin's projections in the DFT code, Pt1's d orbitals hold 9.03 electrons, and dxy + dx²−y² − (dxz + dyz)/2 − dz² is −0.04, with z along the axis of Vzz; Pt3's d orbitals hold 9.02 electrons, and dxy + dx²−y² − (dxz + dyz)/2 − dz² is −0.08, with z along the axis of Vzz; Pt4's d orbitals hold 9.04 electrons, and dxy + dx²−y² − (dxz + dyz)/2 − dz² is −0.02, with z along the axis of Vzz. These counts move charge from anions to cations, so they compare only between sites with like neighbours, and to about 0.03 electron. A positive imbalance makes Vzz more positive, but uneven p orbitals, which aren't counted, often outweigh it.", "The gradient at Pt1, Pt2, Pt3 and Pt4 is what is left of large parts that cancel.", "At Cu and Ga, a coarser mesh of k-points may change the gradient by up to a quarter, or by 0.04 × 10²¹ V/m² where it is small.", "We haven't compared a gradient at Pt1, Pt2, Pt3 and Pt4 with measurement, so the known error doesn't cover it.", "Where the asymmetry is near 1, Vzz's sign and axis say little."]}, "run_times": {"this_property": ["r²SCAN single point with electric field gradients (11 atoms, 1,280 k-points): 35 s on 16 vCPUs (Intel Xeon).", "r²SCAN single point with electric field gradients on a coarser k-mesh as a check (11 atoms, 600 k-points): 80 s on 4 vCPUs (Intel Xeon).", "r²SCAN single point (11 atoms, 600 k-points): 21 s on 16 vCPUs (Intel Xeon).", "Together these used 20 vCPU-minutes."]}}